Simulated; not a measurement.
{"formula": "VFe5", "space_group": "P4/mmm", "property": "magnetic ground state among collinear orders", "method": {"name": "r²SCAN", "program": "dft", "known_error": "On metals of V to Ni other than oxides and halides in our tests, it told rightly whether a magnet has a net moment or is an antiferromagnet in 82 of 96, made strong magnets' net moments 14% too large on average, and gave moments to 13 of 22 that have no magnetic order. Its competing phases and elements may have used any of our builds. Put on one zero, their energies agreed within 0.13 meV per atom in nine of ten, but about one magnetic run in fifty ended in another state."}, "notes": ["The moments are spins alone, and a site's is that within a sphere whose radius is about 0.4 of its atom's shortest bond.", "A label such as Fe1 counts that element's sites, in the structure's order.", "Moments that are too large can reverse the polarisation's sign, as they do in iron.", "r²SCAN puts the magnetic metals Cr, Fe and Co too low in energy beside many of their compounds, so one that has been made can seem unstable, most of all where that element is among its competing phases.", "In our tests r²SCAN made most magnetic metals' net moments too large, a few by over half. A weak moment can be several times too large, and even a large one may not be real."], "caution": "Some of these results are doubtful; see the notes after them.", "values": {"magnetic_order": "ferrimagnetic", "kind_of_order_is_decided_in_this_method": true, "net_moment_μB_per_formula_unit": 10.73, "magnetisation_T": 1.74, "site_moments_μB": {"V": -1.54, "Fe1": 2.74, "Fe2": 2.79, "Fe3": 2.49}, "spin_polarisation_at_fermi_level_percent": -24, "list_of_orders": [{"order": "the ground state's order (spins opposed in none of the Fe1–Fe2 pairs at 2.49 Å, none of the Fe2–Fe3 pairs at 2.49 Å, all of the Fe3–V pairs at 2.51 Å and none of the Fe3–Fe3 pairs at 2.87 Å)", "energy_meV_per_magnetic_atom": 0}, {"order": "spins opposed in none of the Fe1–Fe2 pairs at 2.49 Å, none of the Fe2–Fe3 pairs at 2.49 Å and all of the Fe3–Fe3 pairs at 2.87 Å (no moment on V)", "energy_meV_per_magnetic_atom": 54}, {"order": "spins opposed in half of the Fe1–Fe2 pairs at 2.49 Å, none of the Fe2–Fe3 pairs at 2.49 Å, all of the Fe3–V pairs at 2.51 Å and none of the Fe3–Fe3 pairs at 2.87 Å", "energy_meV_per_magnetic_atom": 106}, {"order": "spins opposed in all of the Fe1–Fe2 pairs at 2.49 Å, none of the Fe2–Fe3 pairs at 2.49 Å, all of the Fe3–V pairs at 2.51 Å and none of the Fe3–Fe3 pairs at 2.87 Å", "energy_meV_per_magnetic_atom": 207}]}, "structure": {"cell": {"a": 2.906, "c": 8.483}, "sites": [["V", "1a", 0, 0, 0], ["Fe", "1d", 0.5, 0.5, 0.5], ["Fe", "2g", 0, 0, 0.3352], ["Fe", "2h", 0.5, 0.5, 0.1691]], "relaxed_in": "r²SCAN", "starting_structure": "a calculated one from the Alexandria database"}, "ground_state": {"method": "r²SCAN", "program": "dft", "energy_above_hull_meV_per_atom": 25}, "notes_on_the_results": {"notes": ["By their coarse meshes of k-points, the list's energies can be several meV off.", "The polarisation is averaged over about 0.1 eV, and is negative since it favours the minority spin.", "Spins are parallel out to 2.49 Å, and opposed in all of the Fe3–V pairs at 2.51 Å and in none of the Fe2–Fe2 pairs at 2.80 Å.", "This is the lowest state found from 37 collinear starts. The list's distances and energies, per V or Fe atom, are from rougher runs with fewer k-points, on the structure relaxed from parallel spins. Some spins of a parallel start turned over by themselves, so there is no relaxed parallel state to compare with. The list leaves out further states, from +148 up."]}}